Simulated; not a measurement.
{"formula": "In7RhGeO8", "space_group": "F-43m", "property": "refractive index and optical absorption", "method": {"name": "r²SCAN by independent particles, moved to HSE06's gap, without excitons, local fields, phonons or spin–orbit coupling", "program": "dft", "known_error": "In our tests on 54 crystals with direct gaps over 1.2 eV, it missed the refractive index measured below the gap by 3% on average, while Abbe numbers were about a quarter too high, and absorption near the edge was often only half the measured."}, "notes": ["The onsets share the error of HSE06's gap. In our tests on 13 compounds of Ru, Rh or Os without moments, to which it gave under 2.3 eV, HSE06's gap was always wider than the measured one, by 0.35 eV on average.", "The remaining notes are on the crystal's structure and ground state.", "The gap of an oxide of Zn, Cd, In or tetravalent Sn in r²SCAN is often half the real one."], "caution": "Some of these results are doubtful; see the notes after them.", "structure": {"cell": {"a": 10.143}, "sites": [["In", "4a", 0, 0, 0], ["In", "24g", 0.4994, 0.25, 0.25], ["Rh", "4c", 0.25, 0.25, 0.25], ["Ge", "4b", 0.5, 0.5, 0.5], ["O", "16e", 0.6012, 0.6012, 0.6012], ["O", "16e", 0.8796, 0.8796, 0.8796]], "relaxed_in": "r²SCAN", "starting_structure": "a guess, made by putting other elements into another crystal's structure, and relaxing or resizing it with learned potentials"}, "values": {"refractive_index_at_long_wavelengths": 2.51, "electronic_permittivity": 6.29, "refractive_index_at_589_nm": 2.81, "abbe_number": null, "onset_of_direct_absorption_at_1_per_μm_eV": 1.76, "onset_above_band_gap_eV": 0.08, "onset_of_direct_absorption_at_10_per_μm_eV": 2.83, "direct_absorption_at_589_nm_per_μm": 4.9, "efficiency_of_an_ideal_solar_cell_0.5_μm_thick_by_direct_absorption_percent": 26.1}, "ground_state": {"method": "r²SCAN", "program": "dft", "energy_above_hull_meV_per_atom": 0, "magnetic_order": "none"}, "notes_on_the_results": {"notes": ["Every transition is moved up by 0.59 eV, which makes the least direct gap 1.74 eV, as in HSE06. The band gap in HSE06 is 1.68 eV, and without phonons nothing is absorbed between the two.", "The transition across r²SCAN's least direct gap, at Γ, is allowed: its Kane energy 2|p|²/m is 4.67 eV, as a mean over polarisations. That is summed over the 3 transitions within about 0.03 eV of the lowest.", "Up to 9 eV, the mean ε₂, smoothed, has peaks of 6.4 at 3.7 eV, 6.2 at 4.4 eV, 4.5 at 6.3 eV and 5.5 at 7.4 eV.", "Light of 589 nm lies above the direct gap, so the index there is the real part of a complex one, which we haven't tested and which can change fast with the wavelength. The index rises by 0.0580 from 656 to 486 nm, for an Abbe number of 31.2, which doesn't count, since the crystal absorbs at or near those wavelengths.", "Sunlight (AM1.5G) offers 23.2 mA/cm² above the band gap of 1.68 eV, of which a film 500 nm thick on a mirror, with no reflection at its front, absorbs 20.6 by direct transitions. With only the radiative loss of a perfect absorber with that gap, a film's efficiency would be 26.1%."]}, "run_times": {"this_property": ["HSE06 single point (17 atoms, 4×4×4 k-mesh): 27 s on 16 vCPUs (AMD EPYC).", "r²SCAN single point with independent-particle optics, 2 runs (17 atoms, 4×4×4 k-mesh): 18 s (1 k-point for the optics, 28 empty bands) and 2.2 min (60 empty bands) on 4 vCPUs (AMD EPYC).", "Together these used 17 vCPU-minutes."]}}